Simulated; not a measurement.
{"series": "Loss of OEt from MMe2(OEt) as a radical, in the gas", "what_changes": "the central atom, M", "about": "These values are gathered from the members' own records, and the series may have further members that aren't given here. A pair of members is compared in the methods that have both. The methods disagree on it if two put it in opposite orders, each by more than any stated margin, and it's otherwise too close to tell if one is within that margin. Signs are counted likewise. A percentage is null where the mean size is within the margin. Agreement between methods doesn't show that they're right.", "quantities": [{"quantity": "the reaction's enthalpy at 298 K, in kJ/mol", "methods_and_checks": ["Single points, in Gaussian bases, on PBE0-D3(BJ) structures, with shared vibrational and spin–orbit terms. CCSD(T) is in a triple-zeta basis, with MP2's correction to quadruple zeta. A member may never have been made. The check that follows covers only the members that are marked as within it. On 36 measured main-group bond enthalpies (nearly all to H, halogens or alkyls, and none of them to Ga or In), ωB97M-V is off by a mean of 10 kJ/mol (3.1%), and passes the marks that were set beforehand."], "members": [{"member": "BMe2(OEt)", "ωB97M-V": 570.3, "PBE0-D3(BJ)": 543.4, "r²SCAN-D4": 531.9, "ωB97M(2)": 574.9, "CCSD(T)": 575.8}, {"member": "AlMe2(OEt)", "ωB97M-V": 489.8, "PBE0-D3(BJ)": 456.7, "r²SCAN-D4": 457.0, "ωB97M(2)": 490.4, "CCSD(T)": 494.6}, {"member": "GaMe2(OEt)", "ωB97M-V": 392.1, "PBE0-D3(BJ)": 376.2, "r²SCAN-D4": 374.7, "ωB97M(2)": 404.8, "CCSD(T)": 410.8}, {"member": "PMe2(OEt)", "ωB97M-V": 353.3, "PBE0-D3(BJ)": 329.6, "r²SCAN-D4": 321.2, "ωB97M(2)": 358.9, "CCSD(T)": 356.5}, {"member": "AsMe2(OEt)", "ωB97M-V": 293.9, "PBE0-D3(BJ)": 281.1, "r²SCAN-D4": 276.4, "ωB97M(2)": 307.6, "CCSD(T)": 304.5}, {"member": "SbMe2(OEt)", "ωB97M-V": 285.8, "PBE0-D3(BJ)": 273.3, "r²SCAN-D4": 270.9, "ωB97M(2)": 298.1, "CCSD(T)": 297.1}, {"member": "BiMe2(OEt)", "ωB97M-V": 244.5, "PBE0-D3(BJ)": 234.9, "r²SCAN-D4": 233.4, "ωB97M(2)": 257.0, "CCSD(T)": 257.5}], "agreement": {"margin": 4.0, "all methods": {"on_each_member's_sign": {"agree": 7, "disagree": 0}, "on_each_pair's_order": {"agree": 21, "disagree": 0}}, "PBE0-D3(BJ) against ωB97M-V": {"on_each_member's_sign": {"agree": 7, "disagree": 0}, "on_each_pair's_order": {"agree": 21, "disagree": 0}, "mean_difference": -19.2, "mean_absolute_difference_as_percent_of_the_mean_size": 5.1, "mean_absolute_difference_in_changes_between_members_as_percent_of_their_mean_size": 7.4}, "r²SCAN-D4 against ωB97M-V": {"on_each_member's_sign": {"agree": 7, "disagree": 0}, "on_each_pair's_order": {"agree": 21, "disagree": 0}, "mean_difference": -23.5, "mean_absolute_difference_as_percent_of_the_mean_size": 6.2, "mean_absolute_difference_in_changes_between_members_as_percent_of_their_mean_size": 8.9}, "ωB97M(2) against ωB97M-V": {"on_each_member's_sign": {"agree": 7, "disagree": 0}, "on_each_pair's_order": {"agree": 21, "disagree": 0}, "mean_difference": 8.86, "mean_absolute_difference_as_percent_of_the_mean_size": 2.4, "mean_absolute_difference_in_changes_between_members_as_percent_of_their_mean_size": 4.2}, "CCSD(T) against ωB97M-V": {"on_each_member's_sign": {"agree": 7, "disagree": 0}, "on_each_pair's_order": {"agree": 21, "disagree": 0}, "mean_difference": 9.59, "mean_absolute_difference_as_percent_of_the_mean_size": 2.6, "mean_absolute_difference_in_changes_between_members_as_percent_of_their_mean_size": 4.6}}}, {"quantity": "the length of the bond that breaks, in Å", "methods_and_checks": ["Relaxed in PBE0-D3(BJ), in the DFT code. On 33 measured gas-phase bond lengths, PBE0-D3(BJ) is off by a mean of 0.009 Å (0.5%), and passes the marks that were set beforehand."], "members": [{"member": "BMe2(OEt)", "PBE0-D3(BJ)": 1.361}, {"member": "AlMe2(OEt)", "PBE0-D3(BJ)": 1.698}, {"member": "GaMe2(OEt)", "PBE0-D3(BJ)": 1.793}, {"member": "PMe2(OEt)", "PBE0-D3(BJ)": 1.654}, {"member": "AsMe2(OEt)", "PBE0-D3(BJ)": 1.807}, {"member": "SbMe2(OEt)", "PBE0-D3(BJ)": 1.98}, {"member": "BiMe2(OEt)", "PBE0-D3(BJ)": 2.078}]}]}